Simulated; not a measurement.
{"formula": "Ba2PuO5", "space_group": "C2/c", "property": "relaxed structure and formation energy", "method": {"name": "r²SCAN+U (U = 1 eV on Pu)", "program": "dft", "known_error": "On 18 oxides and halides of Np and Pu in our tests, each left out of the fit of its elements' energies, it missed measured formation enthalpies by 0.04 eV per atom on average, but, partly against estimated enthalpies, it put some halides 0.05 to 0.27 too low."}, "notes": ["A learned potential took the relaxation's first steps, and DFT finished it. No distortion of lower symmetry was looked for, except any that an order of spins or orbitals brings, so the crystal may be unstable against one.", "The values with spin–orbit coupling rest on a further run, with no atom moved and the spins started along c. All the others leave it out.", "The hull is built from a list of measured and predicted phases of these elements, in the same method. Most of those were relaxed by a learned potential and then loosely by DFT, which in a few left the potential's cell as it was.", "The energies of the metals with a U, and of O₂, F₂ and Cl₂, each have a shift that is fitted to measured formation enthalpies.", "The density takes Pu's mass number as 244.", "A label such as O1 counts that element's sites, in the structure's order.", "The formation energy is relative to bcc Ba, Pu's fitted energy and O₂'s fitted energy.", "Our list of phases has no other structure of this formula, so none was compared.", "The moments on plutonium are the spins alone, without the orbital moment, which opposes the spin and is usually as large or larger. The real moments on plutonium, and their order, may be quite different, or they may vanish.", "Plutonium has no stable isotope, so this crystal is radioactive.", "Its gap is called direct or indirect in the zone of the magnetic cell, which is twice as large as the crystal's primitive cell and folds its bands.", "The formation energy isn't corrected for spin–orbit coupling.", "In our tests on NpO₂ and PuO₂, the gap in r²SCAN+U was 0.9 to 1.4 eV too narrow (against the measured gaps in McCleskey et al., J. Appl. Phys. 113, 013515, 2013).", "With spin–orbit coupling a gap in r²SCAN+U is usually too narrow, so it needn't be nearer the real one than the gap without.", "r²SCAN+U can choose the wrong magnetic order, or give one to a crystal that really has none."], "caution": "Some of these results are doubtful; see the notes after them.", "structure": {"cell": {"a": 12.141, "b": 5.948, "c": 8.453, "beta": 109.58}, "sites": [["Ba", "8f", 0.1656, 0.4618, 0.3306], ["Pu", "4a", 0, 0, 0], ["O", "4e", 0, 0.118, 0.25], ["O", "8f", 0.128, 0.2153, 0.0316], ["O", "8f", 0.1295, 0.2369, 0.5937]], "relaxed_in": "r²SCAN+U (U = 1 eV on Pu)", "before_relaxation": {"source": "a calculated one from the Alexandria database", "space_group": "C2/c", "cell": {"a": 12.27, "b": 6.03, "c": 8.487, "beta": 109.67}, "sites": [["Ba", "8f", 0.1667, 0.4635, 0.3311], ["Pu", "4a", 0, 0, 0], ["O", "4e", 0, 0.107, 0.25], ["O", "8f", 0.1268, 0.2186, 0.0325], ["O", "8f", 0.1292, 0.236, 0.5921]]}}, "values": {"formation_energy_eV_per_atom": -3.037, "energy_above_hull_meV_per_atom": 0, "band_gap_eV": 1.37, "gap_is_direct": true, "least_direct_gap_eV": 1.37, "density_g_per_cm3": 6.91, "volume_Å3_per_atom": 17.97, "magnetic_order": "antiferromagnetic", "kind_of_order_is_decided_in_this_method": false, "net_moment_μB_per_formula_unit": 0.0, "band_gap_with_spin_orbit_eV": 1.25, "dimensions_of_bonding": 3, "is_polar": false, "nearest_neighbours_Å": {"Pu–O": 1.96, "Ba–O": 2.61}, "neighbours": {"Ba": "7 O at 2.61 to 2.82 Å", "Pu": "6 O (2 at 1.96, 2 at 2.06 and 2 at 2.23 Å) [PuO₆ octahedron, uneven bonds, angles 85 to 95°]", "O1": "2 Pu at 2.23 Å (143° apart) and 2 Ba at 2.79 Å", "O2": "1 Pu at 1.96 Å and 3 Ba (1 at 2.70 and 2 at 2.82 Å)", "O3": "1 Pu at 2.06 Å and 3 Ba (1 at 2.61, 1 at 2.63 and 1 at 2.75 Å)"}, "shortest_distances_of_other_pairs_Å": {"Ba–Ba": 3.79, "Ba–Pu": 3.83}, "lowest_mixture_of_other_formulas": [{"formula": "Ba3PuO6", "space_group": "P2_1/c", "share_of_atoms": 0.625, "formation_energy_eV_per_atom": -3.025, "structure_is_by_analogy": true}, {"formula": "BaPuO4", "space_group": "Pbcm", "share_of_atoms": 0.375, "formation_energy_eV_per_atom": -2.996, "structure_is_by_analogy": true}], "energy_above_that_mixture_meV_per_atom": -23}, "notes_on_the_results": {"notes": ["Through its 7 O, Ba shares edges with 6 Ba and 3 Pu, and corners with 1 Ba and 2 Pu. Through its 6 O, Pu shares edges with 6 Ba, and corners with 4 Ba and 2 Pu (Pu–O–Pu 143°).", "The relaxed crystal is itself among the listed phases, one from Alexandria.", "The magnetic order is undecided, since the lowest states are too close to rank with confidence.", "The gap depends on the order: in r²SCAN+U and on the same k-points, another state, with a net moment of 2.0 μB per formula unit, has a gap that is 0.11 eV narrower.", "Occupations of the f shells' natural orbitals, out of 1 for each spin, with U = 1 eV on Pu: Pu, majority 0.99, 0.98, 0.55, 0.45, 0.27, 0.22, 0.19 and minority 0.34, 0.27, 0.20, 0.15, 0.14, 0.08, 0.00. These 5f orbitals are found without spin–orbit coupling, which would mix them, so the real states are combinations of them.", "The electrons with a U may settle in several states, and this is the lowest that a search found in this cell.", "Its band edges weren't searched for again with spin–orbit coupling, so its gap with that may be too wide."]}, "run_times": {"relaxation_and_ground_state": ["The learned potential PET-OMat, first guess at the structure, which DFT may not use (16 atoms): 13 s on 4 vCPUs (AMD EPYC).", "r²SCAN+U single point, 9 runs (16 atoms): from 15 s (30 k-points, light settings) to 86 s (36 k-points, spin-polarised) on 4 vCPUs (Intel Xeon), summing to 7.6 min.", "r²SCAN+U single point, 13 runs (spin-polarised): from 14 s (32 atoms, 12 k-points, light settings) to 2.2 min (32 atoms, 120 k-points) on 16 vCPUs, summing to 10 min.", "r²SCAN+U search for the lowest filling of the orbitals, 2 runs (spin-polarised, light settings): 45 s (16 atoms, 15 k-points) and 81 s (32 atoms, 6 k-points) on 4 vCPUs (Intel Xeon).", "r²SCAN+U relaxation (16 atoms, 36 k-points, spin-polarised, 8 steps): 2.1 min on 16 vCPUs (Intel Xeon).", "r²SCAN+U single point with band energies, 3 runs (32 atoms, spin-polarised): from 57 s (12 k-points, bands at 10 k-points) to 5.6 min (120 k-points, bands at 94 k-points) on 16 vCPUs (Intel Xeon), summing to 9.8 min.", "r²SCAN+U+SOC single point with band energies (32 atoms, 12 k-points, bands at 10 k-points): 7.2 min on 16 vCPUs (Intel Xeon).", "Together these used 8.5 vCPU-hours."]}}